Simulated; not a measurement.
{"formula": "Ti2Nb4C3S3", "space_group": "C2/c", "property": "relaxed structure and formation energy", "method": {"name": "r²SCAN", "program": "dft", "known_error": "On compounds other than oxides and halides in our tests, it missed measured formation enthalpies by 0.06 eV per atom and volumes by 1.6% on average. Its competing phases and elements may have used any of our builds. Put on one zero, their energies agreed within 0.13 meV per atom in nine of ten, but about one magnetic run in fifty ended in another state."}, "notes": ["A learned potential took the relaxation's first steps, and DFT finished it. No distortion of lower symmetry was looked for, except any that an order of spins or orbitals brings, so the crystal may be unstable against one.", "The hull is built from a list of measured and predicted phases of these elements, in the same method. Most of those were relaxed by a learned potential and then loosely by DFT, which in a few left the potential's cell as it was.", "In our tests the cohesive energies of 22 transition metals missed by 0.4 eV per atom on average, and a compound carries its elements' errors in proportion.", "The states at the Fermi level are averaged over about 0.1 eV.", "A label such as Nb1 counts that element's sites, in the structure's order.", "Our list of phases has no other structure of this formula, so none was compared."], "structure": {"cell": {"a": 9.882, "b": 5.718, "c": 11.828, "beta": 106.15}, "sites": [["Ti", "8f", 0.0521, 0.0837, 0.9039], ["Nb", "8f", 0.1151, 0.4189, 0.0948], ["Nb", "8f", 0.2174, 0.4156, 0.4052], ["C", "4c", 0.25, 0.25, 0], ["C", "8f", 0.0797, 0.2399, 0.5], ["S", "4e", 0, 0.589, 0.25], ["S", "8f", 0.164, 0.0813, 0.2497]], "relaxed_in": "r²SCAN", "before_relaxation": {"source": "a calculated one from the Open Quantum Materials Database", "space_group": "C2/c", "cell": {"a": 9.894, "b": 5.712, "c": 11.914, "beta": 106.06}, "sites": [["Ti", "8f", 0.0519, 0.0837, 0.9039], ["Nb", "8f", 0.1153, 0.4175, 0.0961], ["Nb", "8f", 0.2178, 0.4158, 0.4039], ["C", "4c", 0.25, 0.25, 0], ["C", "8f", 0.0804, 0.2419, 0.5], ["S", "4e", 0, 0.59, 0.25], ["S", "8f", 0.1632, 0.0795, 0.25]]}}, "values": {"formation_energy_eV_per_atom": -1.13, "energy_above_hull_meV_per_atom": 0, "cohesive_energy_eV_per_atom": 6.7, "band_gap_eV": 0.0, "states_at_fermi_level_per_eV_per_atom": 0.3, "unenhanced_sommerfeld_coefficient_mJ_per_K2_per_mol_of_atoms": 0.72, "density_g_per_cm3": 6.2, "volume_Å3_per_atom": 13.37, "magnetic_order": "none", "dimensions_of_bonding": 3, "is_polar": false, "nearest_neighbours_Å": {"Ti–C": 2.15, "Nb–C": 2.19, "Ti–S": 2.56}, "neighbours": {"Ti": "3 C (2 at 2.15 and 1 at 2.19 Å), 3 S (2 at 2.56 and 1 at 2.57 Å), 8 Nb (2 at 2.89 and 6 at 3.28 to 3.32 Å) and 2 Ti at 2.91 and 3.50 Å [TiC₃S₃ octahedron, angles 78 to 98°]", "Nb1 and Nb2": "3 C at 2.19 to 2.23 Å, 3 S at 2.60 to 2.61 Å, 6 Nb (2 at 2.86 to 2.87 and 4 at 3.29 to 3.53 Å) and 4 Ti (1 at 2.89 and 3 at 3.28 to 3.32 Å) [NbC₃S₃ octahedron, angles 79 to 99°]", "C1": "2 Ti at 2.19 Å and 4 Nb at 2.19 Å", "C2": "2 Ti at 2.15 Å and 4 Nb (2 at 2.19 and 2 at 2.23 Å)", "S1 and S2": "2 Ti at 2.56 to 2.57 Å and 4 Nb at 2.60 to 2.61 Å"}, "lowest_mixture_of_other_formulas": [{"formula": "Ti4Nb2C3S3", "space_group": "C2/c", "share_of_atoms": 0.429, "formation_energy_eV_per_atom": -1.289, "structure_is_from": "OQMD"}, {"formula": "Nb6C5", "space_group": "C2/m", "share_of_atoms": 0.262, "formation_energy_eV_per_atom": -0.699, "structure_is_from": "the Materials Project"}, {"formula": "TiNb3S6", "space_group": "P6_322", "share_of_atoms": 0.238, "formation_energy_eV_per_atom": -1.464, "structure_is_from": "the Materials Project"}, {"formula": "Nb2C", "space_group": "Pnma", "share_of_atoms": 0.071, "formation_energy_eV_per_atom": -0.591, "structure_is_from": "the Materials Project"}], "energy_above_that_mixture_meV_per_atom": -4}, "notes_on_the_results": {"notes": ["Through its 3 C and 3 S, Ti shares a face with 1 Ti, edges with 1 Ti and 8 Nb, and corners with 1 Ti (Ti–C–Ti 180°) and 8 Nb. Through its 3 C and 3 S, each Nb shares a face with 1 Nb, edges with 4 Ti and 5 Nb, and corners with 4 Ti and 5 Nb (Nb–C/S–Nb 135 to 180°).", "The formation energy is relative to ω-Ti (lower in r²SCAN than its usual form), bcc Nb, graphite and orthorhombic S₈.", "The relaxed crystal is itself among the listed phases, one from OQMD.", "No lower state came from starting with parallel or opposed spins."]}, "run_times": {"relaxation_and_ground_state": ["The learned potential PET-MAD, first guess at the structure, which DFT may not use (24 atoms): 23 s on 4 vCPUs (AMD EPYC).", "r²SCAN single point (24 atoms, 32 k-points, spin-polarised): 18 s on 4 vCPUs (AMD EPYC).", "r²SCAN single point, 11 runs: from 7 s (24 atoms, 96 k-points, spin-polarised, light settings) to 41 s (48 atoms, 54 k-points, spin-polarised, light settings) on 16 vCPUs, summing to 3.5 min.", "r²SCAN relaxation, 2 runs (24 atoms): 23 s (144 k-points, 6 steps) and 31 s (288 k-points, 5 steps) on 16 vCPUs (AMD EPYC).", "r²SCAN single point with band energies (24 atoms, 144 k-points, bands at 219 k-points): 39 s on 16 vCPUs (AMD EPYC).", "Together these used 84 vCPU-minutes."]}}